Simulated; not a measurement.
{"formula": "CsSmP4O12", "space_group": "P2_1/c", "property": "electric field gradients and quadrupole couplings", "method": {"name": "r²SCAN", "program": "our DFT code", "known_error": "In our tests on 74 crystals, 83 quadrupole couplings of various elements lay typically 10% from the measured ones, and within 25% four times in five, though small ones can be far off."}, "notes": ["The gradients are for atoms at rest. Vzz is the tensor's principal value of largest size. A coupling is the size of eQVzz/h, for the isotope's tabulated quadrupole moment Q (Stone, IAEA, INDC(NDS)-0833, 2021). A site's number counts its element's sites in the structure's order.", "Any hyperfine field from the 4f moments of Sm is left out.", "The remaining notes are on the crystal's structure and ground state.", "Sm is calculated as trivalent, with its 4f electrons held in the core, so their moment and levels are left out. Its PAW file is pslibrary's, regenerated with an added f projector that was set by agreement with VASP.", "Sm's empty 4f level may really lie below the conduction band, and narrow the gap.", "The gap in r²SCAN is usually too narrow, unless a real 4f level lies inside it."], "values": {"sites": {"Cs": {"Vzz_1e21_V_per_m2": -6.81, "asymmetry": 0.22, "isotope": "133Cs", "quadrupole_coupling_size_MHz": 0.565, "highest_NQR_line_MHz": 0.12}, "Sm": {"Vzz_1e21_V_per_m2": null}, "P1": {"Vzz_1e21_V_per_m2": -7.32, "asymmetry": 0.55}, "P2": {"Vzz_1e21_V_per_m2": -7.5, "asymmetry": 0.57}, "P3": {"Vzz_1e21_V_per_m2": -7.95, "asymmetry": 0.41}, "P4": {"Vzz_1e21_V_per_m2": -7.63, "asymmetry": 0.36}, "O1": {"Vzz_1e21_V_per_m2": 13.2, "asymmetry": 0.49, "Vzz_axis": "at 26° to its shortest bond (to P)", "isotope": "17O", "quadrupole_coupling_size_MHz": 8.17, "highest_NQR_line_MHz": 2.35}, "O2": {"Vzz_1e21_V_per_m2": 8.28, "asymmetry": 0.18, "Vzz_axis": "towards a neighbouring P", "isotope": "17O", "quadrupole_coupling_size_MHz": 5.12, "highest_NQR_line_MHz": 1.53}, "O3": {"Vzz_1e21_V_per_m2": 8.8, "asymmetry": 0.01, "Vzz_axis": "towards a neighbouring P", "isotope": "17O", "quadrupole_coupling_size_MHz": 5.45, "highest_NQR_line_MHz": 1.63}, "O4": {"Vzz_1e21_V_per_m2": 13.5, "asymmetry": 0.33, "Vzz_axis": "at 23° to its shortest bond (to P)", "isotope": "17O", "quadrupole_coupling_size_MHz": 8.34, "highest_NQR_line_MHz": 2.45}, "O5": {"Vzz_1e21_V_per_m2": 8.44, "asymmetry": 0.38, "Vzz_axis": "towards a neighbouring P", "isotope": "17O", "quadrupole_coupling_size_MHz": 5.22, "highest_NQR_line_MHz": 1.53}, "O6": {"Vzz_1e21_V_per_m2": 13.9, "asymmetry": 0.41, "Vzz_axis": "at 24° to its shortest bond (to P)", "isotope": "17O", "quadrupole_coupling_size_MHz": 8.58, "highest_NQR_line_MHz": 2.5}, "O7": {"Vzz_1e21_V_per_m2": 13.3, "asymmetry": 0.52, "Vzz_axis": "at 25° to its shortest bond (to P)", "isotope": "17O", "quadrupole_coupling_size_MHz": 8.25, "highest_NQR_line_MHz": 2.36}, "O8": {"Vzz_1e21_V_per_m2": 8.51, "asymmetry": 0.05, "Vzz_axis": "towards a neighbouring P", "isotope": "17O", "quadrupole_coupling_size_MHz": 5.27, "highest_NQR_line_MHz": 1.58}, "O9": {"Vzz_1e21_V_per_m2": 8.47, "asymmetry": 0.14, "Vzz_axis": "towards a neighbouring P", "isotope": "17O", "quadrupole_coupling_size_MHz": 5.24, "highest_NQR_line_MHz": 1.57}, "O10": {"Vzz_1e21_V_per_m2": 8.23, "asymmetry": 0.16, "Vzz_axis": "towards a neighbouring P", "isotope": "17O", "quadrupole_coupling_size_MHz": 5.09, "highest_NQR_line_MHz": 1.52}, "O11": {"Vzz_1e21_V_per_m2": 8.59, "asymmetry": 0.05, "Vzz_axis": "towards a neighbouring P", "isotope": "17O", "quadrupole_coupling_size_MHz": 5.32, "highest_NQR_line_MHz": 1.59}, "O12": {"Vzz_1e21_V_per_m2": 8.68, "asymmetry": 0.1, "Vzz_axis": "towards a neighbouring P", "isotope": "17O", "quadrupole_coupling_size_MHz": 5.37, "highest_NQR_line_MHz": 1.61}}}, "structure": {"cell": {"a": 10.403, "b": 8.998, "c": 12.971, "beta": 123.85}, "sites": [["Cs", "4e", 0.2232, 0.0639, 0.0407], ["Sm", "4e", 0.3168, 0.7266, 0.8187], ["P", "4e", 0.0313, 0.0283, 0.2858], ["P", "4e", 0.1993, 0.6058, 0.0263], ["P", "4e", 0.3265, 0.1743, 0.3665], ["P", "4e", 0.3867, 0.0933, 0.7419], ["O", "4e", 0.0431, 0.5423, 0.905], ["O", "4e", 0.0768, 0.5824, 0.7258], ["O", "4e", 0.1244, 0.5966, 0.2939], ["O", "4e", 0.1598, 0.1579, 0.3469], ["O", "4e", 0.1616, 0.7081, 0.0961], ["O", "4e", 0.2669, 0.0491, 0.5997], ["O", "4e", 0.2788, 0.2068, 0.7575], ["O", "4e", 0.2991, 0.6627, 0.9863], ["O", "4e", 0.3712, 0.0337, 0.3342], ["O", "4e", 0.4232, 0.5381, 0.3234], ["O", "4e", 0.4296, 0.2453, 0.4898], ["O", "4e", 0.4832, 0.6784, 0.7462]], "relaxed_in": "r²SCAN", "starting_structure": "a calculated one from the Materials Project"}, "ground_state": {"method": "r²SCAN", "program": "our DFT code", "energy_above_hull_meV_per_atom": 0, "magnetic_order_without_4f_moments": "none"}, "notes_on_the_results": {"notes": ["In 10²¹ V/m², Vzz comes out as +11.3 (asymmetry 0.73) at Sm. That isn't given as a value, since the 4f electrons are frozen as a round shell, which leaves out their own gradient.", "By Löwdin's projections, O4's p orbital along the axis of Vzz holds 1.48 electrons, and the two across it 1.80 each on average; O6's p orbital along the axis of Vzz holds 1.48 electrons, and the two across it 1.81 each on average; O7's p orbital along the axis of Vzz holds 1.48 electrons, and the two across it 1.80 each on average. These counts move charge from anions to cations, so they compare only between sites with like neighbours, and to about 0.03 electron. In our tests such counts followed large changes of a gradient, but not always those of about 10%."]}, "run_times": {"this_property": ["Our DFT code, r²SCAN single point with electric field gradients (72 atoms, 48 k-points): 51 s on 16 vCPUs (AMD EPYC).", "Our DFT code, r²SCAN single point (72 atoms, 48 k-points): 78 s on 16 vCPUs (AMD EPYC).", "Together these used 34 vCPU-minutes."]}}